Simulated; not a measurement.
{"formula": "La4O4(PO4)Cl", "space_group": "Pmn2_1", "property": "electric field gradients and quadrupole couplings", "method": {"name": "r²SCAN", "program": "dft", "known_error": "In our tests on 74 crystals, 83 quadrupole couplings of various elements lay typically 10% from the measured ones, and within 25% four times in five, though small ones can be far off."}, "notes": ["The gradients are for atoms at rest. Vzz is the tensor's principal value of largest size. A coupling is the size of eQVzz/h, for the isotope's tabulated quadrupole moment Q (Stone, IAEA, INDC(NDS)-0833, 2021). A site's number counts its element's sites in the structure's order.", "The remaining notes are on the crystal's structure and ground state.", "The gap in r²SCAN is typically 20 to 30% too narrow, by our tests."], "caution": "The crystal's structure or ground state is in some doubt; see the notes after the results.", "values": {"sites": {"La1": {"Vzz_1e21_V_per_m2": -16.8, "asymmetry": 0.35, "isotope": "139La", "quadrupole_coupling_size_MHz": 83.6, "highest_NQR_line_MHz": 17.7}, "La2": {"Vzz_1e21_V_per_m2": -11.6, "asymmetry": 0.45, "isotope": "139La", "quadrupole_coupling_size_MHz": 57.8, "highest_NQR_line_MHz": 12.1}, "P": {"Vzz_1e21_V_per_m2": 0.85, "asymmetry": 0.3}, "O1": {"Vzz_1e21_V_per_m2": 8.56, "asymmetry": 0.41, "isotope": "17O", "quadrupole_coupling_size_MHz": 5.3, "highest_NQR_line_MHz": 1.54}, "O2": {"Vzz_1e21_V_per_m2": 7.8, "asymmetry": 0.08, "isotope": "17O", "quadrupole_coupling_size_MHz": 4.83, "highest_NQR_line_MHz": 1.45}, "O3": {"Vzz_1e21_V_per_m2": 7.61, "asymmetry": 0.22, "isotope": "17O", "quadrupole_coupling_size_MHz": 4.71, "highest_NQR_line_MHz": 1.4}, "O4": {"Vzz_1e21_V_per_m2": -1.47, "asymmetry": 0.71, "isotope": "17O", "quadrupole_coupling_size_MHz": 0.912, "highest_NQR_line_MHz": 0.253}, "O5": {"Vzz_1e21_V_per_m2": -1.2, "asymmetry": 0.55, "isotope": "17O", "quadrupole_coupling_size_MHz": 0.745, "highest_NQR_line_MHz": 0.212}, "Cl": {"Vzz_1e21_V_per_m2": -5.18, "asymmetry": 0.42, "Vzz_axis": "towards a neighbouring O", "isotope": "35Cl", "quadrupole_coupling_size_MHz": 10.2, "highest_NQR_line_MHz": 5.26}}}, "structure": {"cell": {"a": 13.369, "b": 5.973, "c": 5.772}, "sites": [["La", "4b", 0.1595, 0.0147, 0], ["La", "4b", 0.1644, 0.4922, 0.4875], ["P", "2a", 0, 0.5468, 0.9725], ["O", "2a", 0, 0.5738, 0.7065], ["O", "2a", 0, 0.7842, 0.0828], ["O", "4b", 0.0935, 0.4199, 0.0548], ["O", "4b", 0.2362, 0.7603, 0.7467], ["O", "4b", 0.2465, 0.7539, 0.2413], ["Cl", "2a", 0, 0.0921, 0.5422]], "relaxed_in": "r²SCAN", "starting_structure": "a guess, made by putting other elements into another crystal's structure, and relaxing or resizing it with learned potentials"}, "ground_state": {"method": "r²SCAN", "program": "dft", "energy_above_hull_meV_per_atom": 24, "magnetic_order": "none"}, "notes_on_the_results": {"notes": ["By Löwdin's projections, Cl's p orbital along the axis of Vzz holds 1.88 electrons, and the two across it 1.83 each on average. These counts move charge from anions to cations, so they compare only between sites with like neighbours, and to about 0.03 electron. In our tests an imbalance of under 0.2 electron followed the gradient poorly.", "The remaining notes are on the crystal's structure and ground state.", "The crystal's relaxation moved far from the starting structure.", "The crystal lies 24 meV per atom above another structure of this formula, in space group P2_1/c."]}, "run_times": {"this_property": ["r²SCAN single point with electric field gradients (28 atoms, 100 k-points): 37 s on 16 vCPUs (Intel Xeon).", "r²SCAN single point (28 atoms, 100 k-points): 69 s on 16 vCPUs (Intel Xeon).", "Together these used 28 vCPU-minutes."]}}